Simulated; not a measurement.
{"formula": "BaZnO2", "space_group": "P3_121", "property": "point defect", "of": {"defect": "interstitial Ba"}, "method": {"name": "DD-RSH-CAM supercell at one k-point, with the atoms held where r²SCAN left them after a search in PBEsol, and corrected for its size", "program": "VASP 6.6.1, with our DFT code for the band gap and the permittivities, and pydefect 0.10.1 for the correction", "known_error": "This sort of defect wasn't checked systematically, but donors' levels deeper than 0.1 eV were 0.4 eV from measured ones on average, and anion vacancies' 0.2 eV."}, "notes": ["Charges from +2 to 0 were calculated, in a supercell of 72 atoms whose images lie 10.2 Å apart. There, at one mean-value k-point, away from Γ, VASP relaxed five defect structures with PBEsol, and then, with r²SCAN, the best at each charge that the defect held. A relaxation stops, often at its first step in the second functional, once it is predicted to gain under 4 meV more in the first or 8 meV in the second, and that gain is counted. One that runs out of steps may have up to 50 meV left. The size correction (after Kumagai and Oba) uses a static permittivity of 13.2 to 14.4 by axis.", "Only its likeliest places were calculated, so a lower one may have been missed.", "The remaining notes are on the crystal's structure and ground state.", "The gap in r²SCAN is typically 20 to 30% too narrow, by our tests."], "caution": "Some of these results are doubtful; see the notes after them.", "structure": {"cell": {"a": 5.88, "c": 6.729}, "sites": [["Ba", "3a", 0.3458, 0, "1/3"], ["Zn", "3b", 0.4162, 0, "5/6"], ["O", "6c", 0.1269, 0.7035, 0.9592]], "relaxed_in": "r²SCAN", "starting_structure": "a measured one from the Crystallography Open Database"}, "values": {"stable_charges": null, "transition_levels": null}, "ground_state": {"method": "r²SCAN", "program": "our DFT code", "energy_above_hull_meV_per_atom": 0, "magnetic_order": "none"}, "notes_on_the_results": {"notes": ["VASP then ran DD-RSH-CAM on two of the defect's structures and on the perfect cell, with the atoms held. Those are the states that were stable in r²SCAN or might become so, and the hybrid hasn't tested any other charge. The valence-band top is the perfect cell's highest level, moved by r²SCAN's step from its k-point to the true top, and the gap of 5.4 eV is DD-RSH-CAM's by our DFT code. DD-RSH-CAM's share of exact exchange falls from 100% at short range to 26% at long range, which is the inverse of the crystal's electronic permittivity, and is half way between at 0.4 Å.", "Its levels in DD-RSH-CAM aren't settled, since at a charge of +1 a carrier has a wide orbital, which in so small a cell gains up to 0.4 eV too much by exchange with itself.", "Counting from the valence-band top, the study from r²SCAN's energies, in HSE06's gap of 3.9 eV, has (+2/+1) shallow, about 0.11 eV from the conduction-band bottom by a hydrogen-like model; (+1/0) shallow, about 0.029 eV from the conduction-band bottom by a hydrogen-like model.", "These further numbers aren't settled. By DD-RSH-CAM's own states, at +2 and +1, (+2/+1) lies 0.48 eV below the conduction-band bottom. The energy of so spread an electron depends on the cell. At its one k-point, the perfect crystal's lowest empty level lies 0.58 eV above the conduction-band bottom, and the electron gains up to 0.43 eV by exchange with itself."]}, "run_times": {"this_property": ["Our DFT code, r²SCAN DFPT permittivity and Born charges with their ground state (12 atoms, 100 k-points, 100-point k-mesh for the density and further k-points of its own for the field's response): 10 s on 16 vCPUs (AMD EPYC).", "Our DFT code, RPA@r²SCAN dielectric matrix at one q-point with its ground state (12 atoms, 9 k-points, 841 empty bands, 150 eV screening cutoff): 28 s on 16 vCPUs (AMD EPYC).", "Our DFT code, DD-RSH-CAM single point (12 atoms, 4×4×4 k-mesh): 33 s on 16 vCPUs (AMD EPYC).", "Our DFT code, DD-RSH-CAM's screened stand-in single point with band energies (12 atoms, 4×4×4 k-mesh, bands at 1 k-point): 39 s on 16 vCPUs (AMD EPYC).", "Our DFT code, r²SCAN single point (12 atoms, 4×4×4 k-mesh): 11 s on 4 vCPUs (Intel Xeon Platinum 8488C).", "Our DFT code, HSE06 single point with band energies (12 atoms, 4×4×4 k-mesh, bands at 1 k-point): 26 s on 16 vCPUs (AMD EPYC).", "Our DFT code, r²SCAN single point with band energies (12 atoms, 5×5×5 k-mesh, bands at 4 k-points): 8 s on 4 vCPUs (AMD EPYC 9R45).", "Our DFT code, r²SCAN DFPT Γ-point phonons, permittivity and Born charges with their ground state (12 atoms, 100 k-points, 100-point k-mesh for the density and further k-points of its own for the field's response): 86 s on 4 vCPUs (AMD EPYC 9R45).", "pydefect, finite-size charge corrections, 6 runs: 2 to 3 s each on 4 vCPUs (Intel Xeon), summing to 13 s.", "Its runs, timed or not, include those on the perfect crystal, and the semilocal search for the defect's structures."]}}